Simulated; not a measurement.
{"formula": "LiPtCl4", "space_group": "C2/c", "property": "effective masses", "method": {"name": "r²SCAN+rVV10 without spin–orbit coupling or phonons, as the bare bands' conductivity masses, averaged over each edge's carriers at 300 K", "program": "The DFT code and BoltzTraP2 26.3.1"}, "notes": ["The layers lie in the bc plane.", "A carrier's mass is the harmonic mean over directions.", "The distance to the next band is the least at one k-point, among the states within 0.1 eV of the edge.", "The masses are averaged over magnetic domains.", "Spin–orbit coupling on its heavy atoms can change the masses markedly.", "The moments are held in their order, which a real crystal may have lost at 300 K. Another order, even of nearly the same energy, can halve or double a heavy mass.", "Values are capped at 50 mₑ. A heavier mass is only rough, and the interpolation's noise can make it far too light.", "The magnetic cell is 4 times as large as the crystal's primitive cell. That folds the bands, so the next band can be the same one, brought from another wavevector.", "The remaining notes are on the crystal's structure and ground state.", "Without a U, the gap in r²SCAN+rVV10 of a compound with moments on an open d shell can be several times too narrow.", "The magnetic orders were compared without spin–orbit coupling, which is strong on Pt, and can change which is lowest.", "r²SCAN+rVV10 can choose the wrong magnetic order, or give one to a crystal that really has none."], "caution": "Some of these results are doubtful; see the notes after them.", "values": {"electron_mass_mₑ": 17, "electron_masses_by_direction_mₑ": {"along b": 9.7, "at 18° from c": 20, "at 18° from the normal to the bc plane": 40}, "electron_mass_within_layers_mₑ": 13, "electron_density_of_states_mass_mₑ": 11, "effective_density_of_conduction_states_at_300_K_per_cm3": 8.8e+20, "distance_to_the_next_conduction_band_of_its_spin_eV": 0.0, "hole_mass_mₑ": 11, "hole_masses_by_direction_mₑ": {"along b": 4.6, "at 6° from the normal to the ab plane": 22, "at 6° from a": "over 50"}, "hole_mass_within_layers_mₑ": 7.9, "hole_density_of_states_mass_mₑ": 12, "effective_density_of_valence_states_at_300_K_per_cm3": 9.9e+20, "distance_to_the_next_valence_band_of_its_spin_eV": 0.0}, "structure": {"cell": {"a": 15.126, "b": 3.671, "c": 12.297, "beta": 131.73}, "sites": [["Li", "4e", 0, 0.4866, 0.25], ["Pt", "4a", 0, 0, 0], ["Cl", "8f", 0.1171, 0.0121, 0.9398], ["Cl", "8f", 0.1217, 0.4394, 0.179]], "relaxed_in": "r²SCAN+rVV10", "starting_structure": "a calculated one from the Alexandria database"}, "ground_state": {"method": "r²SCAN+rVV10", "program": "dft", "energy_above_hull_meV_per_atom": 68, "magnetic_order": "antiferromagnetic"}, "notes_on_the_results": {"notes": ["Holes: 4.59 mₑ along b, 21.8 at 6° from the normal to the ab plane and 57 at 6° from a, with a harmonic mean of 10.7. Within the layers the mass runs from 4.59 mₑ along b to 27.6 along c, with a harmonic mean of 7.87. Their density-of-states mass, with all bands and valleys, is 11.6 mₑ. At the edge's own wavevector, the next band of its spin lies 0.02 eV lower. Among the states within 0.1 eV of the edge, that vertical distance falls to zero.", "The gap of these bands, 1.04 eV, is well under HSE06's, 2.05, so their edges may be other states than the real ones, or have other shapes."], "on_the_method": {"known_error": "We have no test on magnets or on bands as narrow as its electrons' and holes', whose masses depend strongly on the functional, and whose real carriers often hop as small polarons."}}, "run_times": {"this_property": ["r²SCAN+rVV10 single point with band energies, 8 runs (48 atoms, 48 k-points, spin-polarised): from 1.9 min (bands at 37 k-points) to 16 min (bands at 160 k-points) on 16 vCPUs (Intel Xeon), summing to 51 min.", "BoltzTraP2, band interpolation and Boltzmann transport (48 atoms, 16 bands, 405 irreducible k-points): 5 s on 4 vCPUs (AMD EPYC).", "Together these used 14 vCPU-hours."]}}